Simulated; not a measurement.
{"formula": "TaNbV2Ni2", "space_group": "Amm2", "property": "orbital make-up of the electronic states", "method": {"name": "r²SCAN, with Löwdin's projections of the states", "program": "our DFT code", "known_error": "In our tests on 61 crystals, our DFT code and VASP agreed within 0.05 eV on a centre and 1 point on a share nine times in ten, but another choice of orbitals often changes a share by 10 to 60% of itself, and typically moves a centre by 0.1 eV, or by 0.3 for an early metal's d and 0.7 for a metal's p."}, "notes": ["Our DFT code projects the states on free atoms' orbitals, made orthogonal by Löwdin's method, and our own script averages over energy, so counts and shares are approximate.", "A shell's centre is the mean energy of the middle 80% of its filled states, over all its element's atoms, and its marks are the means around their 10% and 90% points. Its count includes its share of the bonds, so a formally empty shell has one too.", "Energies are from the Fermi level, and states are counted down to −12 eV, or −17 for Ta 5d, Nb 4d and V 3d. A shell may have gaps between its marks, so its centre is a mean and needn't be a level. Weight in a distant band can pull a mark far out, and the centre too.", "Densities of states are of both spins, and are converged to about 5%, except beside narrow peaks and in dips. Those at the Fermi level are averaged over about 0.1 eV, so beside a steep edge they take in its tail.", "The rest of the states lies in shells that aren't named, such as most elements' outer s, or in no orbital, as between the atoms. Most metals' empty p shells aren't projected on, so their neighbours' counts and shares take in part of that weight.", "These states are calculated without spin–orbit coupling, which would split Ta 5d."], "structure": {"cell": {"a": 8.044, "b": 4.88, "c": 8.426}, "sites": [["Ta", "4c", 0.3163, 0, 0], ["Nb", "4c", 0.1955, 0, 0.3344], ["V", "2a", 0, 0, 0.8467], ["V", "2b", 0.5, 0, 0.5192], ["V", "4d", 0, 0.2462, 0.0881], ["Ni", "4c", 0.2556, 0, 0.675], ["Ni", "4e", 0.5, 0.2456, 0.2705]], "relaxed_in": "r²SCAN", "starting_structure": "a calculated one, made by putting other elements into a structure from the Materials Project or the Crystallography Open Database and relaxing it with the learned potential PET-OMat"}, "values": {"filled_shells": {"Ta 5d": {"electrons_per_atom": 4.1, "centre_eV": -2.21, "lower_mark_eV": -4.5, "upper_mark_eV": -0.4}, "Nb 4d": {"electrons_per_atom": 4.4, "centre_eV": -2.05, "lower_mark_eV": -4.3, "upper_mark_eV": -0.4}, "V 3d": {"electrons_per_atom": 4.0, "centre_eV": -1.81, "lower_mark_eV": -3.9, "upper_mark_eV": -0.4}, "Ni 3d": {"electrons_per_atom": 8.7, "centre_eV": -2.56, "lower_mark_eV": -4.0, "upper_mark_eV": -1.0}}, "states_at_the_fermi_level_per_eV_per_atom": 0.85, "mean_states_per_eV_per_atom_in_ranges_from_the_fermi_level": {"−1.5 to 0 eV": 1.2, "−0.3 to 0 eV": 1.08, "0 to 0.3 eV": 1.05, "0 to 1.5 eV": 0.91}, "shares_at_the_fermi_level_percent": {"V 3d": 34, "Ni 3d": 24, "Nb 4d": 18, "Ta 5d": 16, "the rest": 8}, "states_at_the_fermi_level_per_eV_per_atom_of_its_element": {"Ta 5d": 0.82, "Nb 4d": 0.93, "V 3d": 0.87, "Ni 3d": 0.61}}, "ground_state": {"method": "r²SCAN", "program": "our DFT code", "energy_above_hull_meV_per_atom": 16, "magnetic_order": "none"}, "notes_on_the_results": {"notes": ["Within 1.5 eV of the Fermi level the density of states, per eV and atom and averaged over about 0.1 eV, is highest (1.46) at the lower end of that range. Within 1.5 eV of the Fermi level it is lowest (0.54) at +1.05 eV."]}, "run_times": {"this_property": ["Our DFT code, r²SCAN single point with density of states (12 atoms, 405 k-points, 2,048-point k-mesh for the density of states): 81 s on 16 vCPUs (AMD EPYC)."]}}